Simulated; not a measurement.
{"formula": "Rb3NpV2Se6", "space_group": "C2/m", "property": "plasma frequency and Fermi velocity", "method": {"name": "r²SCAN+rVV10", "program": "The DFT code and BoltzTraP2 26.3.1", "known_error": "In our tests on 28 metals, its plasma frequencies missed the measured ones by 13% in the median and were mostly too high, most of all in the magnets Fe and FeSn, at 1.7 and 2.6 times the measured."}, "notes": ["BoltzTraP2 interpolated the bands from 534 irreducible k-points. The sums over the Fermi surface are at 300 K, without spin–orbit coupling. The plasma frequency is Drude's, unscreened. All electrons are taken to have one mean free path λ, which isn't calculated. Correlations that make electrons heavier are left out.", "In reality an actinide's 5f bands are much changed by spin–orbit coupling and by correlation, which are left out, so these figures are only a rough guide wherever those bands reach the Fermi level.", "These are the figures of the magnetic order that is given, and can change much with that order.", "The remaining notes are on the crystal's structure and ground state.", "A partly filled 5f shell has several states in r²SCAN, and a calculation can end in one that is up to 0.1 eV per atom above the lowest, with another gap and another ranking of the magnetic orders.", "The ground state's moments on neptunium are the spins alone, without the orbital moments that spin–orbit coupling brings. The real moments on neptunium, and their order, may be quite different, or they may vanish.", "Without a U, r²SCAN+rVV10 can turn an insulating sulfide or selenide with moments into a metal, as r²SCAN did GaV₄S₈ in our tests, though most such metals had no gap in HSE06 either.", "r²SCAN+rVV10 can give a metal moments that are too large, or that the real one lacks, and can choose the wrong order."], "caution": "The crystal's structure or ground state is in some doubt; see the notes after the results.", "values": {"plasma_frequency_eV": 0.37, "rms_fermi_velocity_1e5_m_per_s": 0.5, "resistivity_times_mean_free_path_1e-16_ohm_m2": 188, "lowest_plasma_frequency_eV": 0.3, "highest_plasma_frequency_eV": 0.41, "resistivity_times_mean_free_path_along_best_axis_1e-16_ohm_m2": 152, "resistivity_times_mean_free_path_along_worst_axis_1e-16_ohm_m2": 300, "spin_polarisation_of_current_percent": 100}, "structure": {"cell": {"a": 6.902, "b": 11.954, "c": 8.141, "beta": 106.49}, "sites": [["Rb", "2a", 0, 0, 0], ["Rb", "4g", 0, 0.3377, 0], ["Np", "2d", 0, 0.5, 0.5], ["V", "4h", 0, 0.167, 0.5], ["Se", "4i", 0.2076, 0, 0.6828], ["Se", "8j", 0.2384, 0.3234, 0.6849]], "relaxed_in": "r²SCAN+rVV10", "starting_structure": "a calculated one from the Alexandria database"}, "ground_state": {"method": "r²SCAN+rVV10", "program": "dft", "energy_above_hull_meV_per_atom": 34, "magnetic_order": "ferromagnetic", "kind_of_order_is_decided_in_this_method": false}, "notes_on_the_results": {"notes": ["The plasma frequency is 0.41 eV along b, 0.39 at 2° from a and 0.30 at 2° from the normal to the ab plane, with a root mean square of 0.37.", "The resistivity times λ is 152 × 10⁻¹⁶ Ω m² along b, 165 at 2° from a and 300 at 2° from the normal to the ab plane, with a harmonic mean of 188.", "The mean plasma frequency is 0.37 eV for the majority spin and 0.00 eV for the minority spin, which add in squares. In these sums the two spins have 0.57 and 0.00 states per eV and atom. With one relaxation time, the current's spin polarisation is 100%, in favour of the majority spin.", "The remaining notes are on the crystal's structure and ground state.", "The magnetic order is undecided, since the states that were compared may fill their orbitals differently.", "The ground state's Fermi level lies about 0.1 eV below a gap of about 0.6 eV, with 1 hole between them for every 12 atoms. r²SCAN puts the filled 5f levels of neptunium too high and the empty ones too low, which can close a gap, and then makes its magnetic order unreliable."]}, "run_times": {"this_property": ["r²SCAN+rVV10 single point with band energies, 5 runs (12 atoms, 294 k-points, spin-polarised): from 3.0 min (bands at 320 k-points) to 4.2 min (bands at 191 k-points) on 16 vCPUs (Intel Xeon), summing to 18 min.", "BoltzTraP2, band interpolation and Boltzmann transport, 3 runs (12 atoms, 5 bands): from 2 s (72 irreducible k-points) to 5 s (534 irreducible k-points) on 4 vCPUs (AMD EPYC), summing to 9 s.", "Together these used 4.8 vCPU-hours."]}}